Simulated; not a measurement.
{"title": "Selective deposition: the packing of a layer of Si(nBu)(OH)₃ [butyltrihydroxysilane] on amorphous HfO₂ with 6.7 OH per nm²", "series": [{"series": "Selective deposition: a layer of Si(nBu)(OH)₃ [butyltrihydroxysilane] on each surface", "what_changes": "the surface"}, {"series": "Selective deposition: a layer of each inhibitor on amorphous HfO₂ with 6.7 OH per nm²", "what_changes": "the inhibitor"}], "layer": "a layer of SiC₄H₁₁O₃ from Si(nBu)(OH)₃, held by O–Hf bonds, in place of some of the face's OH", "equation": "Si(nBu)(OH)₃ + OH* → SiC₄H₁₁O₃* + H₂O", "notation": "A star marks what is bound to the surface.", "method": {"slab": "The slab was cut from a glass that the learned potential PET-MAD-S 1.6 quenched from the melt, and that r²SCAN+rVV10 relaxed to zero stress. Its lower part is held, and carries three split water molecules. That potential placed the water, and annealed the slab, and r²SCAN+rVV10 then chose among several forms. For this record DFT relaxed all but the 49 held atoms of the slab's 105 (Hf₂₈H₁₄O₆₃), in a periodic cell of 11.05 by 10.82 Å at 92° (1.19 nm²) that is 35 Å high.", "dft": "Plane-wave PAW DFT, with a cutoff of 540 eV (around which the plane waves fade out), the Γ point alone, Gaussian smearing of 0.01 eV and a dipole correction. Each gas is one molecule in a box, at the same cutoff. Structures were converged on r²SCAN+rVV10's own forces, nearly always to 0.04 eV/Å, and to 0.1 unless a doubt says otherwise, by our optimiser, in which a learned potential only chooses the next point. Each energy is then a single point with a search for lower electronic states, magnetic ones included. The values in HSE06-D3(BJ), optB88-vdW, rev-vdW-DF2 and ωB97M-V are such single points on r²SCAN+rVV10's structures, and not those methods' own minima or saddles.", "form": "Its form is the product of a first reaction on the clean face: condensation of its O–H with the face's O–H group. Our rule on r²SCAN+rVV10's rates picked it as the likeliest to last, of the forms that were calculated.", "search": "Molecules were added one at a time, from 477 starts in all, which the potential PET-MAD (PET-MAD-S 1.6, learned from r²SCAN without spin), with D3(BJ) added, relaxed and ranked. In that search each took the lowest site that was left, and the earlier ones kept theirs, though DFT may have preferred other sites at each coverage. The best were also annealed from 450 K with a second learned potential. At each listed coverage DFT took a few steps from the best few of each search, and relaxed the lowest. A lower packing may exist.", "lower_forms": "In r²SCAN+rVV10, the search for a precursor's reactions on this layer found the cell with 4 molecules 0.35 eV lower, the cell with 5 molecules 0.43 eV lower and the layer with a hole 0.40 eV lower. DFT relaxed each such form, in which molecules or protons have moved. The energies below are the lowest forms', but the structures, their other properties and the run times are the first search's."}, "known_errors": ["This method's transition states missed our check against measurements: r²SCAN+rVV10 put 18 of 19, mostly of small molecules on silicon and metals, lower against the gas than experiments do, and was off by 0.38 eV on average (76% of their mean size, or 3.7 decades in a rate at 250 °C), and rev-vdW-DF2 by 0.30 eV (59%). A second check judged r²SCAN+rVV10's mean errors by pass marks that we fixed beforehand. Its measurements are mostly of small molecules, and its desorptions mostly of weakly bound ones, near 200 K. The 55 free-energy barriers to desorption from metals were 22% off, mostly too high, which passes, but is no better than guessing one value for all (rev-vdW-DF2 was 30% off, mostly too low, and misses). Without Au and Ag r²SCAN+rVV10's error is 32%, which would miss. The 31 on bare oxides and graphite were 18% off, which passes (rev-vdW-DF2 was 29% off, and misses). The 20 prefactors of desorption were 1.5 decades off, mostly too high, which only just passes, but is no better than guessing one value for all. The 16 free-energy barriers to a first reaction on metals were 26% off, mostly too low, which misses (rev-vdW-DF2 was 26% off, mostly too low, and misses). The 14 free-energy barriers to a layer's decomposition on metals were 51% off, mostly too high, which misses, and is no better than guessing one value for all (rev-vdW-DF2 was 50% off, and misses). The worst was four times too high, in a perfect layer that left its fragments no free site, and 3 more layers gave no value. The 10 chances that a precursor reacts at a collision were 4.2 decades off, too high in 8, which misses, and is no better than guessing one value for all (rev-vdW-DF2 was 4.0 decades off, too high in 8, and misses). About half of those references are our estimates from the dose that saturates a face, whereas the calculation is for its best site. The 12 chances that H₂ or CH₄ reacts at a collision with a metal were 1.6 decades off, too high in 12, which passes (rev-vdW-DF2 was 1.0 decades off, too high in 10, and passes). The 43 full layers' densities were 27% off, which misses. On metals the outcome was right for 42 of 43 molecules that react on heating, and 18 of 27 that leave whole, which misses. Another 5 of its slowest cases hadn't ended. No rate was checked for a precursor of Mo, Ru or Hf, on a native oxide, or for any precursor on a layer.", "Of 30 random early layers that were searched again, twice as hard and from another seed, 28 (nine on conductors) were compared in r²SCAN+rVV10, as the other two had since been given another form. The full layer's count changed in 10 (36%), by one molecule in seven and by two in three, so its density is rough. At the same coverage the mean energy of adding moved by 0.05 eV on average (4% of its mean size), either way. The first molecule's moved by over 0.1 eV in five, and by 0.69 eV (32%) at most.", "This is one patch of 1.2 nm² of one glass, whose sites differ from each other and from other patches'.", "Every molecule takes one form, that of the first on the clean face, and counts only if it lies about as close to the face as that. Later reactions, such as further bonds to the face or cross-links, are left out, as are the barriers to adding each molecule. The cell holds a whole number of molecules, so the density comes in steps of 0.84 per nm². A real layer has disorder and gaps that so small a cell can't show.", "Energies are electronic ones, extrapolated to no smearing, with no zero-point, thermal or entropy terms and no spin–orbit coupling. They hold for this slab and coverage, and the slab's size wasn't varied for this case.", "These are calculated steps on ideal slabs, and no forecast of whether or where a film grows, even where the methods agree. A rule that we built on such steps called 22 of 50 published cases of selective deposition rightly (44%), where always saying “no selectivity” gets 25."], "doubts": ["Some of these results are doubtful; see the notes after them."], "coverages": {"about": "An energy of adding is the equation's, for each molecule that was added since the row before, and is negative where that is favourable. Heights are those of each molecule's top atom above the clean face's four highest heavy atoms. The hidden share and the widest opening (a circle's diameter) are of the molecules' van der Waals spheres, seen from straight above. The spacing is the mean distance to the nearest molecule's foot. Charges are Bader's, for each molecule's largest fragment. All but the energies are r²SCAN+rVV10's.", "in_order": [{"molecules": 0, "per_nm2": 0.0, "protons_on_the_face": {"O–H": 8}, "dipole_e_Å": 0.45, "levels_from_the_vacuum_eV": {"highest_filled": -5.68, "lowest_empty": -1.4}}, {"molecules": 1, "per_nm2": 0.8, "energy_of_adding_eV": {"r²SCAN+rVV10": -1.54, "rev-vdW-DF2": -1.24, "optB88-vdW": -1.45, "HSE06-D3(BJ)": -1.77, "ωB97M-V": -1.5}, "bonds_to_the_face": {"O–Hf": {"for_each_molecule": 2.0, "mean_Å": 2.01}}, "hydrogen_bonds": {"the face's O–H to its O": {"for_each_molecule": 2.0, "mean_Å": 1.83}}, "formulas_after_protons_moved": {"SiC₄H₁₀O₃": 1}, "heights_Å": [2.3], "spacing_Å": 10.8, "hidden_share": 0.38, "widest_opening_Å": 5.9, "charge_e": -1.4, "protons_on_the_face": {"O–H": 8}, "dipole_e_Å": 0.08, "levels_from_the_vacuum_eV": {"highest_filled": -6.3, "lowest_empty": -1.92}}, {"molecules": 2, "per_nm2": 1.7, "bonds_to_the_face": {"O–Hf": {"for_each_molecule": 1.5, "mean_Å": 2.01}}, "hydrogen_bonds": {"the face's O–H to its O": {"for_each_molecule": 1.5, "mean_Å": 1.79}, "its O–H to the face's O": {"for_each_molecule": 0.5, "mean_Å": 2.22}}, "formulas_after_protons_moved": {"SiC₄H₁₀O₃": 1, "SiC₄H₁₁O₃": 1}, "heights_Å": [2.4, 3.4], "spacing_Å": 5.1, "hidden_share": 0.69, "widest_opening_Å": 4.4, "charge_e": -1.05, "protons_on_the_face": {"O–H": 7}, "dipole_e_Å": 0.39, "levels_from_the_vacuum_eV": {"highest_filled": -5.85, "lowest_empty": -1.43}}, {"molecules": 3, "per_nm2": 2.5, "bonds_to_the_face": {"O–Hf": {"for_each_molecule": 2.0, "mean_Å": 2.17}, "Si–Hf": {"for_each_molecule": 0.3, "mean_Å": 2.91}}, "hydrogen_bonds": {"the face's O–H to its O": {"for_each_molecule": 1.3, "mean_Å": 1.88}, "its O–H to the face's O": {"for_each_molecule": 0.3, "mean_Å": 1.99}}, "formulas_after_protons_moved": {"SiC₄H₁₀O₃": 1, "SiC₄H₁₁O₃": 2}, "heights_Å": [2.3, 3.4, 4.9], "spacing_Å": 4.7, "hidden_share": 0.93, "widest_opening_Å": 1.3, "charge_e": -0.95, "protons_on_the_face": {"O–H": 6}, "dipole_e_Å": 0.68, "levels_from_the_vacuum_eV": {"highest_filled": -5.5, "lowest_empty": -1.01}}, {"molecules": 4, "per_nm2": 3.3, "energy_of_adding": "In r²SCAN+rVV10 it's -1.01 eV between the first search's packings, and -1.36 between the lowest forms found. What lowered one of the two cells may lower the other too, so it probably lies between those.", "bonds_to_the_face": {"O–Hf": {"for_each_molecule": 2.0, "mean_Å": 2.17}, "Si–Hf": {"for_each_molecule": 0.2, "mean_Å": 2.87}}, "hydrogen_bonds": {"the face's O–H to its O": {"for_each_molecule": 0.8, "mean_Å": 1.71}, "its O–H to the face's O": {"for_each_molecule": 0.2, "mean_Å": 1.95}}, "formulas_after_protons_moved": {"SiC₄H₁₀O₃": 1, "SiC₄H₁₁O₃": 3}, "heights_Å": [3.8, 4.8, 5.5, 6.6], "spacing_Å": 4.2, "hidden_share": 0.96, "widest_opening_Å": 0.8, "charge_e": -0.89, "protons_on_the_face": {"O–H": 5}, "dipole_e_Å": 0.67, "levels_from_the_vacuum_eV": {"highest_filled": -5.54, "lowest_empty": -1.08}}, {"molecules": 5, "per_nm2": 4.2, "is": "the full layer", "bonds_to_the_face": {"O–Hf": {"for_each_molecule": 2.0, "mean_Å": 2.17}, "Si–Hf": {"for_each_molecule": 0.2, "mean_Å": 2.92}}, "hydrogen_bonds": {"the face's O–H to its O": {"for_each_molecule": 0.4, "mean_Å": 1.78}, "its O–H to the face's O": {"for_each_molecule": 0.4, "mean_Å": 1.8}}, "formulas_after_protons_moved": {"SiC₄H₁₀O₃": 1, "SiC₄H₁₁O₃": 4}, "heights_Å": [4.5, 5.6, 5.7, 7.3, 7.4], "spacing_Å": 3.7, "hidden_share": 0.99, "widest_opening_Å": 0.8, "charge_e": -0.85, "protons_on_the_face": {"O–H": 4}, "dipole_e_Å": 0.27, "levels_from_the_vacuum_eV": {"highest_filled": -6.14, "lowest_empty": -1.73}}, {"molecules": 6, "per_nm2": 5.0, "is": "one more than the full layer", "energy_of_adding": "In r²SCAN+rVV10 it's -0.05 eV between the first search's packings, and +0.38 between the lowest forms found. What lowered one of the two cells may lower the other too, so it probably lies between those.", "bonds_to_the_face": {"O–Hf": {"for_each_molecule": 2.0, "mean_Å": 2.17}}, "hydrogen_bonds": {"the face's O–H to its O": {"for_each_molecule": 0.3, "mean_Å": 1.69}, "its O–H to the face's O": {"for_each_molecule": 0.3, "mean_Å": 1.89}}, "formulas_after_protons_moved": {"SiC₄H₁₀O₃": 1, "SiC₄H₁₁O₃": 5}, "heights_Å": [5.2, 6.0, 6.2, 6.6, 7.2, 8.3], "spacing_Å": 3.3, "hidden_share": 0.99, "widest_opening_Å": 0.6, "charge_e": -0.83, "protons_on_the_face": {"O–H": 3}, "dipole_e_Å": 0.25, "levels_from_the_vacuum_eV": {"highest_filled": -6.2, "lowest_empty": -1.71}}]}, "full_layer": {"criterion": "By our own criterion the layer is full once further molecules would each gain over 1.3 eV less than the first, on average. That includes 0.3 eV, as its first molecule lies deeper than in the separate calculation on the clean face. The rest is, roughly and within bounds of our own, how much more weakly a molecule could bind and still be taken up and stay at 200 °C.", "molecules": 5, "per_nm2": 4.2, "count_by_each_method_among_the_listed_coverages": {"r²SCAN+rVV10": 5, "rev-vdW-DF2": 5, "optB88-vdW": 5, "HSE06-D3(BJ)": 5, "ωB97M-V": 5}}, "values": [{"quantity": "the energy of adding the first molecule", "eV": {"r²SCAN+rVV10": -1.54, "rev-vdW-DF2": -1.24, "optB88-vdW": -1.45, "HSE06-D3(BJ)": -1.77, "ωB97M-V": -1.5}, "agreement": "The slab's 5 methods with dispersion agree on the sign, and span 0.53 eV, or 34% of r²SCAN+rVV10's value."}, {"quantity": "the mean energy of adding a molecule, up to the full layer", "eV": {"r²SCAN+rVV10": -1.14, "rev-vdW-DF2": -0.95, "optB88-vdW": -1.18, "HSE06-D3(BJ)": -1.25, "ωB97M-V": -1.19}, "agreement": "The slab's 5 methods with dispersion agree on the sign, and span 0.30 eV, or 26% of r²SCAN+rVV10's value."}], "structure": {"about": "The full layer as r²SCAN+rVV10 relaxed it, in Å, without the hydrogens on carbon. The vacuum lies along +z.", "cell_in_the_plane": [[11.05, 0.0], [-0.3, 10.82]], "molecules": ["Si 3.17 -0.35 17.92; C 1.69 -1.34 22.47; C 2.19 -0.46 21.34; C 1.31 -0.53 20.10; C 1.79 0.36 18.95; O 3.92 -1.58 18.76; H 3.45 -2.12 19.43; O 4.31 0.70 17.51; O 2.60 -1.02 16.57; H 1.26 -1.95 16.60", "Si 9.68 2.59 17.66; C 12.32 3.92 22.14; C 11.17 3.10 21.58; C 10.96 3.33 20.09; C 9.93 2.37 19.48; O 8.88 4.03 17.45; H 8.43 4.11 16.59; O 8.86 1.40 16.96; O 11.19 2.84 16.97; H 11.34 3.81 17.03", "Si 3.80 5.89 19.96; C 6.20 8.29 24.03; C 5.68 6.94 23.55; C 5.08 7.03 22.15; C 4.59 5.68 21.61; O 2.67 7.10 20.14; H 1.91 6.93 19.58; O 3.19 4.73 19.04; O 4.98 6.32 18.83; H 5.56 7.11 18.88", "Si 6.03 2.80 18.95; C 5.88 1.40 24.07; C 5.02 1.53 22.82; C 5.82 2.03 21.62; C 4.96 2.27 20.36; O 7.01 3.97 19.53; H 7.66 4.30 18.89; O 5.36 3.36 17.54; O 6.86 1.43 18.54; H 7.68 1.52 17.97", "Si 7.19 8.84 17.99; C 8.94 6.14 21.34; C 8.75 6.81 19.98; C 9.03 8.31 20.04; C 8.89 9.04 18.69; O 6.15 8.80 19.26; H 5.23 9.12 19.10; O 6.99 7.53 17.11; O 6.70 10.17 17.05; H 6.39 10.90 17.67"], "atoms_of_the_face_that_they_are_bonded_to": "Hf 4.08 5.06 17.17; Hf 2.36 10.27 14.59; Hf 7.39 6.67 15.36; Hf 8.03 0.26 15.31; Hf 4.79 1.91 16.00; Hf 1.83 3.33 15.10; O 0.46 8.14 16.18"}, "notes_on_the_results": {"doubts": ["A proton moved as the first molecule relaxed, so that its energy is that of SiC₄H₁₀O₃, and not quite its equation's.", "Its first molecule's energy is -1.54 eV in r²SCAN+rVV10, where the separate calculation of its reactions on the clean face gave -1.00, at another site or in another pose or cell."]}, "run_times": ["search for a layer's packing with the learned potential PET-MAD and D3(BJ), 7 runs (124 to 238 atoms): 430 to 966 s each on 32 vCPUs (AMD EPYC, Intel Xeon).", "r²SCAN+rVV10 relaxation, with the learned potential PET-MAD choosing the steps, 3 runs (105 to 173 atoms): 38 to 244 s each on 16 vCPUs (AMD EPYC).", "r²SCAN+rVV10 single point, with a search for lower electronic states, 9 runs (105 to 207 atoms): 97 to 447 s each on 16 vCPUs (AMD EPYC, Intel Xeon).", "anneals by molecular dynamics, and relaxations with a learned potential, and not DFT, 6 runs (122 to 207 atoms): 104 to 186 s each on one shared H100.", "r²SCAN+rVV10 start of a relaxation, with the learned potential PET-MAD choosing the steps, 30 runs (122 to 207 atoms): 62 to 807 s each on 16 vCPUs (AMD EPYC, Intel Xeon).", "r²SCAN+rVV10 relaxation of a molecule in the DFT code, with the learned potential PET-MAD choosing the steps, 2 runs (3 to 20 atoms): 17 to 125 s each on 8 vCPUs (AMD EPYC, Intel Xeon).", "r²SCAN+rVV10 single point of a molecule in the DFT code, with a search for lower electronic states, 2 runs (3 to 20 atoms): 15 to 53 s each on 8 vCPUs (AMD EPYC).", "search for a layer's weakest molecule with the learned potential PET-MAD and D3(BJ) (200 atoms): 246 s on 16 vCPUs (AMD EPYC).", "rev-vdW-DF2 single point, with a search for lower electronic states, 8 runs (105 to 207 atoms): 73 to 361 s each on 16 vCPUs (AMD EPYC, Intel Xeon).", "optB88-vdW single point, with a search for lower electronic states, 8 runs (105 to 207 atoms): 67 to 366 s each on 16 vCPUs (AMD EPYC, Intel Xeon).", "HSE06-D3(BJ) single point, with a search for lower electronic states (105 atoms): 25 s on one H200.", "ωB97M-V single point, with a search for lower electronic states (105 atoms): 43 s on one H200.", "HSE06-D3(BJ) single point, with a search for lower electronic states, 7 runs (122 to 207 atoms): 550 to 1,901 s each on 16 vCPUs (AMD EPYC, Intel Xeon).", "ωB97M-V single point, with a search for lower electronic states, 7 runs (122 to 207 atoms): 2,232 to 7,514 s each on 16 vCPUs (AMD EPYC, Intel Xeon).", "rev-vdW-DF2 single point of a molecule in the DFT code, with a search for lower electronic states, 2 runs (3 to 20 atoms): 37 to 62 s each on 8 vCPUs (Intel Xeon).", "optB88-vdW single point of a molecule in the DFT code, with a search for lower electronic states, 2 runs (3 to 20 atoms): 37 to 60 s each on 8 vCPUs (Intel Xeon).", "HSE06-D3(BJ) single point of a molecule in the DFT code, with a search for lower electronic states (20 atoms): 31 s on 16 vCPUs (AMD EPYC).", "ωB97M-V single point of a molecule in the DFT code, with a search for lower electronic states (20 atoms): 107 s on 16 vCPUs (Intel Xeon).", "HSE06-D3(BJ) single point of a molecule in the DFT code, with a search for lower electronic states (3 atoms): 42 s on 8 vCPUs (Intel Xeon).", "ωB97M-V single point of a molecule in the DFT code, with a search for lower electronic states (3 atoms): 111 s on 8 vCPUs (Intel Xeon)."]}